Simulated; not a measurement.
{"formula": "ZnS", "space_group": "F-43m", "property": "a dopant's or impurity's charge states, levels and formation energy", "of": {"defect": "Cu on Zn's site"}, "series": ["Guests on Zn's site in ZnS (F-43m)", "Cu on Zn's site in different crystals"], "results": {"r²SCAN": {"method": {"name": "r²SCAN supercell at one k-point, searched from several starting structures in PBEsol, corrected for its size, and set against HSE06's band edges, with the energies of the states that are stable or nearly so from a larger supercell of 128 atoms", "program": "VASP 6.6.1 for the supercells and the alignment of the band edges, and our DFT code for the host's permittivities, gap in HSE06 and competing phases, with our own scripts for the search, the relaxations and the size correction", "known_error": "As it's run here, against 45 measured levels of 3d metals on a site (19 in Si or Ge), this method was 0.21 eV off on average, or 17% of the gap (101% at worst), and mostly too high, where guessing mid-gap is 24% off. Any that it didn't find in the gap (8) count as at its edge. That missed our pass mark, since it often mistook the change from one guest to another. As it's run here, 30 levels of 3d metals were 0.19 eV from measured ones on average, or 22% of their mean depth, and mostly too high. Any that it didn't find in the gap (1) count as at its edge. The tests of the method as it's run here weren't blind: the calculation, and our rules for which values count, were refined after results on those cases had been seen, though nothing was fitted to them. With earlier builds and no larger supercell, a blind test passed our mark on 28 levels of Ti to Cu, nearly all in tetrahedral semiconductors, whose depths were 0.18 eV from measured ones on average (21% of the mean depth), though both in gaps of over 3.5 eV were 0.8 eV too high. Localised holes have come out as much as 0.8 eV too deep, which for Zn in Ga₂O₃ was 108% of the measured depth. Formation energies were checked only for 8 interstitial 3d metals in Si, and were 0.43 eV (16%) from measured ones on average, and mostly too low.", "formation_energies": "They are VASP's, all raised by 0.03 eV, which is our DFT code's difference from it on single points at a charge of −1, each with its own elements. That is because VASP's PAW files here are lighter."}, "values": {"host_band_gap_in_HSE06_eV": 3.38, "stable_charges": [0, -1], "further_charges_may_be_stable": true, "transition_levels": [{"charges": "0/-1", "rests_on": "the carrier's orbital in the distorted cell without it, which avoids self-interaction", "above_valence_band_eV": 1.52, "below_conduction_band_eV": 1.86, "kind": "hole localised at the defect"}], "formation_energy_with_fermi_level_at_valence_band_top_eV": {"0": 0.27, "-1": 1.79}, "formation_energy_with_fermi_level_in_mid_gap_eV": 0.1, "growth_for_these_energies": {"favours_the_defect": "most", "chemical_potentials_from_elements_at_0_K_eV": {"Cu": -0.57, "Zn": -1.97}, "in_equilibrium_with": ["solid CuS from the Materials Project"]}, "unpaired_electrons": {"0": 1, "-1": 0}, "capture_of_a_carrier": {"charge_before": 0, "captures": "electron", "zero_phonon_line_eV": 1.86, "relaxation_energy_eV": 0.24, "mean_phonon_energy_meV": 26, "huang_rhys_factor": 9.5, "classical_barrier_to_nonradiative_capture_eV": 2.66, "emission_peak_if_radiative_eV": 1.61, "emission_width_at_300_K_eV": 0.28}}, "bader_charges": {"method": "Bader's partition of r²SCAN's density in our DFT code, on VASP's structures and spins, in units of e. They are usually much smaller than formal charges.", "by_the_cell's_charge": {"−1": {"guest": 0.52, "atom_that_it_replaces": 0.97, "nearest_neighbours": [{"element": "S", "count": 4, "mean_charge": -0.96, "in_the_perfect_crystal": -0.97}]}}}, "second_code": {"method": "Our DFT code repeated the stable states in r²SCAN as single points on VASP's structures and spins, with its own PAW files and its own energies of the elements. It then searched each for a lower electronic state, with the spin free and the atoms held. The structures, the band edges, any change in a larger supercell and any hydrogen-like estimate are taken from the first calculation, so those aren't checked. For a localised carrier only the closed shell at its structure was repeated, since its energy is taken from that.", "levels_above_valence_band": {"(0/−1)": {"VASP_eV": 1.52, "dft_eV": 1.53, "difference_as_percent_of_the_gap": 0.2}}, "formation_energy_from_the_elements_in_mid_gap": {"VASP_eV": 1.46, "dft_eV": 1.49, "difference_as_percent": 2.2}, "search_by_charge": {"−1": "It found no state more than 0.05 eV lower."}}}, "HSE06": {"method": {"name": "HSE06 supercell at one k-point, with the atoms relaxed from where r²SCAN left them after a search in PBEsol, and corrected for its size, with r²SCAN's changes of energy in a larger supercell of 128 atoms", "program": "Our DFT code, after the semilocal runs in VASP 6.6.1, with our own scripts for the search, the relaxations and the size correction", "known_error": "As it's run here, against 45 measured levels of 3d metals on a site (19 in Si or Ge), this method was 0.18 eV off on average, or 16% of the gap (101% at worst), where guessing mid-gap is 24% off. Any that it didn't find in the gap (7) count as at its edge. That missed our pass mark, since it often mistook the change from one guest to another. As it's run here, 30 levels of 3d metals were 0.18 eV from measured ones on average, or 21% of their mean depth. Any that it didn't find in the gap (5) count as at its edge. The tests of the method as it's run here weren't blind: the calculation, and our rules for which values count, were refined after results on those cases had been seen, though nothing was fitted to them. It usually binds a localised hole less deeply than the study in r²SCAN does."}, "values": {"host_band_gap_eV": 3.38, "stable_charges": [0, -1], "further_charges_may_be_stable": true, "transition_levels": [{"charges": "0/-1", "above_valence_band_eV": 1.08, "below_conduction_band_eV": 2.3}], "capture_of_a_carrier": {"charge_before": 0, "captures": "electron", "zero_phonon_line_eV": 2.3, "relaxation_energy_eV": 0.27, "mean_phonon_energy_meV": 33, "huang_rhys_factor": 8.0, "classical_barrier_to_nonradiative_capture_eV": 3.88, "emission_peak_if_radiative_eV": 2.03, "emission_width_at_300_K_eV": 0.29}}}, "DD-RSH-CAM": {"method": {"name": "DD-RSH-CAM supercell at one k-point, with the atoms relaxed from where r²SCAN left them after a search in PBEsol, and corrected for its size, with r²SCAN's changes of energy in a larger supercell of 128 atoms", "program": "Our DFT code, after the semilocal runs in VASP 6.6.1, with our own scripts for the search, the relaxations and the size correction", "known_error": "As it's run here, against 42 measured levels of 3d metals on a site (19 in Si or Ge), this method was 0.23 eV off on average, or 19% of the gap (89% at worst), where guessing mid-gap is 24% off. Any that it didn't find in the gap (7) count as at its edge. That missed our pass mark, since it often mistook the change from one guest to another. It gave no value for 3 more. As it's run here, 27 levels of 3d metals were 0.44 eV from measured ones on average, or 51% of their mean depth. We count that as a miss. Any that it didn't find in the gap (7) count as at its edge. It gave no value for 3 more, which may be the harder ones. The tests of the method as it's run here weren't blind: the calculation, and our rules for which values count, were refined after results on those cases had been seen, though nothing was fitted to them. Localised holes have come out over 1 eV too deep, which for Li in MgO is over 150% of the measured depth."}, "values": {"host_band_gap_eV": 4.09, "stable_charges": [0, -1], "further_charges_may_be_stable": true, "transition_levels": [{"charges": "0/-1", "above_valence_band_eV": 2.31, "below_conduction_band_eV": 1.79}], "capture_of_a_carrier": {"charge_before": 0, "captures": "electron", "zero_phonon_line_eV": 1.79, "relaxation_energy_eV": 0.27, "mean_phonon_energy_meV": 31, "huang_rhys_factor": 8.7, "classical_barrier_to_nonradiative_capture_eV": 2.16, "emission_peak_if_radiative_eV": 1.52, "emission_width_at_300_K_eV": 0.29}}}}, "agreement": "The functionals r²SCAN, HSE06 and DD-RSH-CAM agree that this defect can turn negative (an acceptor level), and that it is stable at a charge of 0 and −1. A level counts here however deep it is, and needn't dope the crystal. Further charges may be stable in each. The one level that can be compared is (0/−1): r²SCAN, HSE06 and DD-RSH-CAM put it 45%, 32% and 56% of the way up their gaps, and differ by 24% of the gap. These results aren't independent: the hybrids start from r²SCAN's structures and spins, or from each other's, and try no other charge, and r²SCAN takes HSE06's band edges.", "formation_energy_from_the_elements_in_mid_gap": {"about": "The guest comes from its element at 0 K, and any atom that it replaces returns to its own, so no compound limits their chemical potentials. The Fermi level is in the middle of HSE06's gap, and each method has its own lowest charge there. The elements have r²SCAN's structures and magnetic orders in each method, but for weak moments and moves worth under 0.05 eV, and any change that r²SCAN found in a larger supercell is added in each. Unless it's noted otherwise, the r²SCAN and rev-vdW-DF2 values are VASP's, shifted by our DFT code's difference from it on single points in r²SCAN. The HSE06 value comes from the same code and supercells as its levels, with no dispersion forces. The rev-vdW-DF2 value comes from single points in VASP on r²SCAN's structures and spins, at each charge within 0.5 eV of the lowest in r²SCAN. HSE06's and rev-vdW-DF2's formation energies haven't been checked against measurements.", "r²SCAN": {"program": "VASP, shifted towards our DFT code", "charge": -1, "energy_eV": 1.49}, "HSE06": {"program": "our DFT code", "charge": -1, "energy_eV": 1.37, "by_charge_with_fermi_level_at_valence_band_top_eV": {"0": 1.98, "−1": 3.06}}, "rev-vdW-DF2": {"program": "VASP, shifted towards our DFT code", "charge": -1, "energy_eV": 1.31}, "agreement": {"on_the_sign": "they agree", "spread_eV": 0.18, "spread_as_percent_of_the_mean_size": 13}}, "explaining_quantities": {"about": "These are for the first supercell, and the charges that came out stable, except those whose energy is only an estimate. Each functional relaxes from the last one's structure, and stops once it's predicted to gain under 8 meV more (16 in r²SCAN, after its first step), so distances may be a few hundredths of an Å off its own minimum, or still the last one's. One k-point can split bonds that should be equal, by as much as 6% for a soft centre in a narrow gap, and so a splitting of that size doesn't show a real distortion. A guest's move off its site may be false too. Orbitals are Kohn–Sham ones at the supercell's one k-point, which misses the band edges, and count from that functional's own valence-band top with no correction for the cell's charge, so they aren't transition levels. The nearest atoms needn't all be bonded.", "host_band_edges_on_r²SCAN's_structure_with_the_mean_potentials_aligned": {"r²SCAN": {"valence_band_top_eV": 0.0, "conduction_band_bottom_eV": 2.7}, "HSE06": {"valence_band_top_eV": -0.45, "conduction_band_bottom_eV": 2.92}}, "host_static_permittivity_in_r²SCAN_principal_values": [8.5, 8.5, 8.5], "r²SCAN": {"moments_and_shares": "within VASP's atomic spheres", "nearest_atoms_of_the_replaced_atom_Å": {"S": [2.33, 2.33, 2.34, 2.34]}, "by_charge": {"0": {"nearest_atoms_Å": {"S": [2.31, 2.31, 2.34, 2.34]}, "guest_off_its_site_Å": 0.01, "largest_move_of_a_host_atom_Å": 0.05, "percent_of_the_trapped_carrier_on_the_guest": 72}, "-1": {"no_atom_moved_in_this_functional": true, "nearest_atoms_Å": {"S": [2.27, 2.28, 2.3, 2.3]}, "guest_off_its_site_Å": 0.02, "largest_move_of_a_host_atom_Å": 0.05, "the_cell's_moment_μB": 0, "highest_filled_orbital": {"eV": 0.93, "percent_on_the_guest": 68}, "lowest_empty_orbital": {"eV": 3.67, "percent_on_the_guest": 0}}}}, "HSE06": {"moments_and_shares": "Hirshfeld's and Voronoi's, in our DFT code", "nearest_atoms_of_the_replaced_atom_Å": {"S": [2.33, 2.33, 2.34, 2.34]}, "by_charge": {"0": {"nearest_atoms_Å": {"S": [2.28, 2.28, 2.32, 2.32]}, "guest_off_its_site_Å": 0.01, "largest_move_of_a_host_atom_Å": 0.09, "the_cell's_moment_μB": 1, "moment_on_the_guest_μB": 0.55, "highest_filled_orbital": {"eV": -0.09, "percent_on_the_guest": 1}, "lowest_empty_orbital": {"eV": 1.2, "percent_on_the_guest": 52}}, "-1": {"nearest_atoms_Å": {"S": [2.3, 2.31, 2.33, 2.33]}, "guest_off_its_site_Å": 0.01, "largest_move_of_a_host_atom_Å": 0.05, "the_cell's_moment_μB": 0, "highest_filled_orbital": {"eV": 0.63, "percent_on_the_guest": 43}, "lowest_empty_orbital": {"eV": 4.4, "percent_on_the_guest": 1}}}}, "DD-RSH-CAM": {"moments_and_shares": "Hirshfeld's and Voronoi's, in our DFT code", "nearest_atoms_of_the_replaced_atom_Å": {"S": [2.33, 2.33, 2.34, 2.34]}, "by_charge": {"0": {"nearest_atoms_Å": {"S": [2.3, 2.3, 2.35, 2.35]}, "guest_off_its_site_Å": 0.02, "largest_move_of_a_host_atom_Å": 0.04, "the_cell's_moment_μB": 1, "moment_on_the_guest_μB": 0.89, "highest_filled_orbital": {"eV": -0.12, "percent_on_the_guest": 1}, "lowest_empty_orbital": {"eV": 4.13, "percent_on_the_guest": 74}}, "-1": {"nearest_atoms_Å": {"S": [2.32, 2.32, 2.34, 2.34]}, "guest_off_its_site_Å": 0.01, "largest_move_of_a_host_atom_Å": 0.04, "the_cell's_moment_μB": 0, "highest_filled_orbital": {"eV": 0.41, "percent_on_the_guest": 25}, "lowest_empty_orbital": {"eV": 5.16, "percent_on_the_guest": 1}}}}}, "structure": {"host": {"relaxed_in": "r²SCAN", "relaxed_by": "our DFT code", "cell": {"a": 5.39}, "sites": [["Zn", "4a", 0, 0, 0], ["S", "4c", 0.25, 0.25, 0.25]], "starting_structure": "a measured one from the Crystallography Open Database"}, "defect_in_r²SCAN": {"supercell_vectors_Å": [[-8.085, 0.0, 8.085], [0.0, 8.085, 8.085], [-8.085, 8.085, 0.0]], "the_16_nearest_atoms_from_the_guest_by_charge_Å": {"0": [["S", 1.31, -1.36, -1.32], ["S", -1.31, -1.37, 1.32], ["S", 1.35, 1.36, 1.35], ["S", -1.34, 1.36, -1.36], ["Zn", -2.68, 0.0, 2.67], ["Zn", 2.67, 0.0, -2.69], ["Zn", 2.69, 0.02, 2.68], ["Zn", -2.69, 0.02, -2.69], ["Zn", 2.69, -2.69, 0.0], ["Zn", -2.69, -2.69, -0.02], ["Zn", -0.02, -2.69, -2.69], ["Zn", 0.01, -2.7, 2.69], ["Zn", -2.69, 2.7, -0.01], ["Zn", 0.01, 2.71, 2.69], ["Zn", 2.69, 2.71, 0.01], ["Zn", -0.01, 2.71, -2.7]], "-1": [["S", -1.32, 1.3, -1.32], ["S", 1.32, 1.3, 1.32], ["S", 1.32, -1.34, -1.32], ["S", -1.32, -1.34, 1.33], ["Zn", -0.03, 2.65, -2.67], ["Zn", -2.67, 2.65, -0.03], ["Zn", 2.67, 2.65, 0.03], ["Zn", 0.03, 2.65, 2.67], ["Zn", -2.67, 0.02, -2.67], ["Zn", 2.67, 0.02, 2.67], ["Zn", -2.67, -0.05, 2.67], ["Zn", 2.67, -0.05, -2.67], ["Zn", 0.03, -2.68, -2.67], ["Zn", 2.67, -2.68, -0.03], ["Zn", -2.67, -2.68, 0.03], ["Zn", -0.03, -2.68, 2.67]]}}}, "notes": {"on all the methods": ["Charges from +1 to −3 were calculated, in a supercell of 54 atoms whose images lie 11.4 Å apart. There, at one mean-value k-point, away from Γ, VASP relaxed 28 defect structures with PBEsol, and then, with r²SCAN, the best at each charge that the defect held. A relaxation stops, often at its first step in the second functional, once it is predicted to gain under 4 meV more in the first or 8 meV in the second (16 after its first step), and that gain is counted. One that runs out of steps may have up to 50 meV left. The size correction (after Kumagai and Oba) uses a static permittivity of 8.5. Of the structures in PBEsol, 12 began from random distortions, at charges of +1, 0 and −1. Where PBEsol left other forms near the best there, the lowest few were relaxed in r²SCAN too. That stage found no clearly lower state that is counted.", "Only the nearest neighbours are listed, so longer bonds may be left out.", "Every value leaves out spin–orbit coupling, which in r²SCAN narrows the host's gap by 0.02 eV (1%).", "The host was relaxed with its symmetry kept. On a coarser k-mesh that both codes took, VASP's gap with the supercell's PAW files differs from our DFT code's in HSE06 by −0.023 eV (−0.7%), and in DD-RSH-CAM by −0.018 eV (−0.4%).", "DD-RSH-CAM's share of exact exchange comes from the electronic permittivity in r²SCAN, and wasn't made self-consistent. Fitted to the screening in the random-phase approximation on r²SCAN's bands, its inverse range is 1.30 Å⁻¹.", "The search can still miss a lower structure. In 91 settled defects of a random sample, twelve further random starting structures at each charge that they held lowered the least energy at some Fermi level by over 0.1 eV in 11, in r²SCAN's first supercell. The median of those falls was 0.4 eV (17% of the gap), and the largest 1.9 eV. Counting unstable charges too, 27 of 424 states fell by over 0.1 eV. This record's values include no such further random structures.", "To scale any error here, 0.1 eV is 3% of this crystal's gap in HSE06. The tests and other runs of ours that the methods' notes cite mostly used earlier builds of the programs."], "on r²SCAN": ["Aligned by the mean electrostatic potential, HSE06's valence-band top lies 0.45 eV below r²SCAN's, and its conduction-band bottom 0.22 eV above r²SCAN's, whose gap is 2.70 eV with the supercell's settings. Unless it is said below, a deep level stays put while those edges move, so its depth changes by that edge's shift.", "With r²SCAN, VASP also relaxed the states that are stable or nearly so in a larger supercell, of 128 atoms whose images lie 15.2 Å apart, and corrected them likewise. That changed their energies by +0.06 eV at 0, +0.03 eV at 0 with the hole trapped and 0.00 eV at −1. The results include those changes, while the structures and the relaxation that follows a capture are the first cell's. Any other charge takes the change of the nearest one that was repeated without a trapped carrier. Counting from the valence-band top, the first cell alone gave (0/−1) at 1.56 eV.", "At the level (0/−1) the hole is localised on a single Cu (one with 4 S neighbours). Its energy is taken from the orbital that it empties, in the distorted cell with that orbital filled, since r²SCAN would spread it out, and moves with the valence-band top from r²SCAN to HSE06. It isn't known whether the defect can turn positive, since no starting structure put a second hole into the first one's distortion.", "At a charge of −1, it has 4 S at 2.27 to 2.30 Å, where Zn had 4 S at 2.33 Å. At a charge of 0 the defect has the localised hole. 72% of its orbital is on one Cu, with 15% in all on two S nearby. The Cu's 4 bonds to S, of 2.27 to 2.30 Å, lengthen by between 0.00 and 0.07 Å.", "At a charge of 0 the defect can capture an electron from the conduction-band bottom, which frees 1.86 eV. The atoms then move, by 1.5 amu^½ Å in mass-weighted distance, and give 0.24 eV to phonons, so the emission peaks at 1.61 eV. Of that relaxation, 0.12 eV is the correction for the cell's size, mostly for the ions' polarisation beyond it. The motion and its forces are only those within the cell. By the forces that set off that motion, the phonons' mean energy is 26 meV, and so the Huang–Rhys factor is 9.5. That makes the band 0.19 eV wide at half its height in the cold, and 0.28 eV at 300 K. The two states' parabolas cross 2.7 eV up, which is the classical barrier to capture without light. Any error in HSE06's gap passes into these energies. Stiff modes rule the phonons' mean energy, so the Huang–Rhys factor is a lower bound. This isn't the light of a transition within Cu's own d or f shells, which wasn't calculated. In our tests of an earlier version of this method in GaN, emission peaks were 0.15 to 0.9 eV too low, or 4 to 26% of its gap.", "Where Cu has a partly filled d or f shell, its levels are less sure, since r²SCAN misplaces such a shell.", "With the Fermi level less than 1.59 eV below the conduction-band bottom its energy is below zero, so it would form until it had pushed the Fermi level back.", "HSE06 often makes so wide a gap too narrow, by a few tenths of an eV or, in the widest, by over 2 eV, so levels may lie further from one edge or both than is given, and one just inside the true gap may be missed. The edges' error also passes into the formation energies of charged states, and of those with a shallow or localised carrier.", "The chemical potentials rest on energies at 0 K in r²SCAN, by our DFT code, of the elements, the host and any competing phases, each relaxed within its symmetry and searched for lower magnetic states in small cells. Those phases were picked from lists of known and predicted crystals by earlier calculations and learned potentials' estimates, so one may have been missed. Unmeasured cells that seem to be only the host with a little of the guest weren't counted.", "The formation energy depends only on the difference between the two chemical potentials, and other pairs may give the same."], "on HSE06": ["Our DFT code then relaxed the perfect cell and four of the defect's structures in HSE06, on the same lattice. The perfect cell's atoms hardly moved. The valence-band top is the perfect cell's highest level, moved by HSE06's step from its k-point to the true top, and the gap of 3.4 eV is HSE06's by our DFT code.", "At each structure's end our DFT code searched for a lower electronic state, with the net spin free. The atoms were held in that search, so it can miss a state that is lower only once they have moved. For the states that count it found none more than 0.03 eV lower.", "With r²SCAN, VASP also relaxed the states that are stable or nearly so in a larger supercell, of 128 atoms whose images lie 15.2 Å apart, and corrected them likewise. That changed their energies by +0.03 eV at 0 and 0.00 eV at −1. HSE06 wasn't run in that cell, and its energies at those charges are given the same changes. Any other charge takes the change of the nearest one that was repeated without a trapped carrier. Where its own hole is spread and not trapped, that state takes the change of the one without it.", "As the Fermi level rises through the gap, the defect's charge goes from 0 to −1. (0/−1) lies 1.08 eV above the valence-band top and 2.30 eV below the conduction-band bottom. No positive state was found to be stable in the gap (but no starting structure put a second hole into the first one's distortion).", "Counting from the valence-band top, the study from r²SCAN's energies, in the same gap, has (0/−1) at 1.52 eV. That study's energy at a charge of 0 isn't plain r²SCAN's, whose self-interaction tends to spread a carrier. The trapped hole's energy is taken from its orbital, as calculated in the same structure without that carrier.", "At a charge of −1, it has 4 S at 2.30 to 2.33 Å, where Zn had 4 S at 2.33 Å. At a charge of 0, with one unpaired electron and 55% of the atoms' spin on one Cu, it has 4 S at 2.28 to 2.32 Å, where Zn had 4 S at 2.33 Å.", "The defect's own relaxation in HSE06 gained 0.01 eV at 0 and 0.01 eV at −1. With self-interaction taken out, the study in r²SCAN traps a hole 1.52 eV from the valence-band top, at a charge of 0. Methods can differ by half an eV or more on such a carrier, even on one structure.", "At a charge of 0 the defect can capture an electron from the conduction-band bottom, which frees 2.30 eV. The atoms then move, by 1.4 amu^½ Å in mass-weighted distance, and give 0.27 eV to phonons, so the emission peaks at 2.03 eV. Of that relaxation, 0.12 eV is the correction for the cell's size, mostly for the ions' polarisation beyond it. The motion and its forces are only those within the cell. By the forces that set off that motion, the phonons' mean energy is 33 meV, and so the Huang–Rhys factor is 8.0. That makes the band 0.22 eV wide at half its height in the cold, and 0.29 eV at 300 K. The two states' parabolas cross 3.9 eV up, which is the classical barrier to capture without light. Any error in HSE06's gap passes into these energies. Stiff modes rule the phonons' mean energy, so the Huang–Rhys factor is a lower bound. This isn't the light of a transition within Cu's own d or f shells, which wasn't calculated. This hybrid's light, as it's calculated here, wasn't checked against measurement.", "Where Cu has a partly filled d or f shell, its levels are less sure, since its starting structures and spins come from semilocal functionals, and a hybrid too can misplace such a shell.", "These further numbers aren't settled. A state at a charge of +1 isn't counted, since a carrier is held only weakly or loosely, and a distortion that wasn't calculated might trap it. If it is counted, then by HSE06's own states, at +1, 0 and −1, the uncounted state at a charge of +1 misses being stable by 0.12 eV. The energy of so spread a hole depends on the cell. At its one k-point, the perfect crystal's highest filled level lies 0.11 eV below the valence-band top, and the hole gains up to 0.12 eV by exchange with itself.", "HSE06 often makes so wide a gap too narrow, by a few tenths of an eV or, in the widest, by over 2 eV, so levels may lie further from one edge or both than is given, and one just inside the true gap may be missed."], "on DD-RSH-CAM": ["Our DFT code then relaxed the perfect cell and four of the defect's structures in DD-RSH-CAM, on the same lattice. The perfect cell's atoms hardly moved. The valence-band top is the perfect cell's highest level, moved by DD-RSH-CAM's step from its k-point to the true top, and the gap of 4.1 eV is DD-RSH-CAM's by our DFT code. DD-RSH-CAM's share of exact exchange falls from 100% at short range to 18% at long range, which is the inverse of the crystal's electronic permittivity, and is half way between at 0.4 Å.", "At each structure's end our DFT code searched for a lower electronic state, with the net spin free. The atoms were held in that search, so it can miss a state that is lower only once they have moved. For the states that count it found none more than 0.03 eV lower.", "With r²SCAN, VASP also relaxed the states that are stable or nearly so in a larger supercell, of 128 atoms whose images lie 15.2 Å apart, and corrected them likewise. That changed their energies by +0.03 eV at 0 and 0.00 eV at −1. DD-RSH-CAM wasn't run in that cell, and its energies at those charges are given the same changes. Any other charge takes the change of the nearest one that was repeated without a trapped carrier. Where its own hole is spread and not trapped, that state takes the change of the one without it.", "As the Fermi level rises through the gap, the defect's charge goes from 0 to −1. (0/−1) lies 2.31 eV above the valence-band top and 1.79 eV below the conduction-band bottom. No positive state was found to be stable in the gap (but no starting structure put a second hole into the first one's distortion).", "Counting from the valence-band top, the study from r²SCAN's energies, in HSE06's gap of 3.4 eV, has (0/−1) at 1.52 eV. That puts (0/−1) 1.86 eV below HSE06's conduction-band bottom. That study's energy at a charge of 0 isn't plain r²SCAN's, whose self-interaction tends to spread a carrier. The trapped hole's energy is taken from its orbital, as calculated in the same structure without that carrier.", "At a charge of −1, it has 4 S at 2.32 to 2.34 Å, where Zn had 4 S at 2.33 Å. At a charge of 0, with one unpaired electron and 89% of the atoms' spin on one Cu, it has 4 S at 2.30 to 2.35 Å, where Zn had 4 S at 2.33 Å.", "In DD-RSH-CAM some of the charge is in a band at a charge of +1, so that state is left out.", "The defect's own relaxation in DD-RSH-CAM gained 0.06 eV at 0 and 0.02 eV at −1. With self-interaction taken out, the study in r²SCAN traps a hole 1.52 eV from the valence-band top, at a charge of 0. Methods can differ by half an eV or more on such a carrier, even on one structure.", "At a charge of 0 the defect can capture an electron from the conduction-band bottom, which frees 1.79 eV. The atoms then move, by 1.3 amu^½ Å in mass-weighted distance, and give 0.27 eV to phonons, so the emission peaks at 1.52 eV. Of that relaxation, 0.13 eV is the correction for the cell's size, mostly for the ions' polarisation beyond it. The motion and its forces are only those within the cell. By the forces that set off that motion, the phonons' mean energy is 31 meV, and so the Huang–Rhys factor is 8.7. That makes the band 0.21 eV wide at half its height in the cold, and 0.29 eV at 300 K. The two states' parabolas cross 2.2 eV up, which is the classical barrier to capture without light. Any error in DD-RSH-CAM's gap passes into these energies. Stiff modes rule the phonons' mean energy, so the Huang–Rhys factor is a lower bound. This isn't the light of a transition within Cu's own d or f shells, which wasn't calculated. This hybrid's light, as it's calculated here, wasn't checked against measurement.", "Where Cu has a partly filled d or f shell, its levels are less sure, since its starting structures and spins come from semilocal functionals, and a hybrid too can misplace such a shell.", "These further numbers aren't settled. A state at a charge of +1 isn't counted, since some of the charge is in a band. If it is counted, then by DD-RSH-CAM's own states, at +1, 0 and −1, (+1/0) lies 0.08 eV above the valence-band top. The energy of so spread a hole depends on the cell. At its one k-point, the perfect crystal's highest filled level lies 0.11 eV below the valence-band top, and the hole gains up to 0.32 eV by exchange with itself."]}, "run_times": ["HSE06 single point, with a search for lower states, in our DFT code, 2 runs (54 atoms): 55 to 117 s each on 8 vCPUs (AMD EPYC).", "HSE06 relaxation, with a search for lower states, in our DFT code, 5 runs (54 atoms): 139 to 985 s each on 8 vCPUs (AMD EPYC, Intel Xeon).", "HSE06 band edges of the host in our DFT code (2 atoms): 5 s on 16 vCPUs (AMD EPYC).", "DD-RSH-CAM single point, with a search for lower states, in our DFT code, 2 runs (54 atoms): 94 to 439 s each on 8 vCPUs (AMD EPYC, Intel Xeon).", "DD-RSH-CAM relaxation, with a search for lower states, in our DFT code, 5 runs (54 atoms): 151 to 4,089 s each on 8 vCPUs (AMD EPYC, Intel Xeon).", "DD-RSH-CAM band edges of the host in our DFT code (2 atoms): 7 s on 16 vCPUs (AMD EPYC).", "HSE06 single point of a reference in our DFT code, 2 runs (1 to 2 atoms): 14 to 20 s each on 8 vCPUs (AMD EPYC).", "r²SCAN single point, with a search for lower states, in our DFT code, 3 runs (54 atoms): 36 to 48 s each on 8 vCPUs (AMD EPYC, Intel Xeon).", "r²SCAN single point of a reference in our DFT code, 2 runs (1 to 2 atoms): 4 s each on 8 vCPUs (AMD EPYC)."]}